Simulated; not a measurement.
{"formula": "KAuPaTe3", "space_group": "Cmcm", "property": "magnetic ground state among collinear orders", "method": {"name": "r²SCAN+rVV10", "program": "dft", "known_error": "On compounds of Ce, Yb and the actinides in our tests, it told rightly whether a magnet has a net moment or is an antiferromagnet in 29 of 41, and gave moments to 30 of 43 that have no magnetic order. Its competing phases and elements may have used any of our builds. Put on one zero, their energies agreed within 0.13 meV per atom in nine of ten, but about one magnetic run in fifty ended in another state."}, "notes": ["The moments are spins alone, and a site's is that within a sphere whose radius is about 0.4 of its atom's shortest bond.", "The values with spin–orbit coupling rest on a further run, with no atom moved and the spins started along c. All the others leave it out.", "Few compounds of Pa have been made, so a missing competing phase is likelier than usual.", "A partly filled 5f shell has several states in r²SCAN, and a calculation can end in one that is up to 0.1 eV per atom above the lowest, with another gap and another ranking of the magnetic orders.", "The moments on protactinium are the spins alone, without the orbital moment, which opposes the spin and is usually as large or larger. The real moments on protactinium, and their order, may be quite different, or they may vanish.", "The fillings of the 5f orbitals in these states weren't compared, so some of the difference between them may not be a coupling of the spins.", "With moments on an open 5f shell, the gap in r²SCAN+rVV10 was typically one to two thirds of HSE06's in our tests, both without spin–orbit coupling, which may narrow them.", "With spin–orbit coupling a gap in r²SCAN+rVV10 is usually too narrow, so it needn't be nearer the real one than the gap without."], "caution": "Some of these results are doubtful; see the notes after them.", "values": {"magnetic_order": "antiferromagnetic", "kind_of_order_is_decided_in_this_method": true, "net_moment_μB_per_formula_unit": 0.0, "site_moments_μB": {"Pa": [1.08, -1.08]}, "with_spin_orbit": {"sizes_of_spin_moments_μB": {"Pa": 0.98}}, "without_it_on_the_same_k_points": {"sizes_of_spin_moments_μB": {"Pa": 1.08}}, "list_of_orders": [{"order": "the ground state's order (spins opposed in all of the Pa–Pa pairs at 4.32 Å, all at 5.68 Å and half at 8.12 Å)", "energy_meV_per_magnetic_atom": -34}, {"order": "spins opposed in all of the Pa–Pa pairs at 4.32 Å, half at 5.68 Å and half at 8.12 Å", "energy_meV_per_magnetic_atom": -33}, {"order": "spins opposed in all of the Pa–Pa pairs at 4.32 Å, none at 5.68 Å and half at 8.12 Å", "energy_meV_per_magnetic_atom": -32}, {"order": "parallel spins", "energy_meV_per_magnetic_atom": 0}]}, "structure": {"cell": {"a": 4.411, "b": 15.417, "c": 11.431}, "sites": [["K", "4c", 0, 0.2431, 0.25], ["Au", "4c", 0, 0.5348, 0.25], ["Pa", "4a", 0, 0, 0], ["Te", "4c", 0, 0.9224, 0.25], ["Te", "8f", 0, 0.3633, 0.5526]], "relaxed_in": "r²SCAN+rVV10", "starting_structure": "a calculated one from the Alexandria database"}, "ground_state": {"method": "r²SCAN+rVV10", "program": "dft", "energy_above_hull_meV_per_atom": 0}, "notes_on_the_results": {"notes": ["By their coarse meshes of k-points, the list's energies can be several meV off.", "Spins are opposed in all of the Pa–Pa pairs at 4.41 Å and in all at 5.72 Å. The spins form alternating (112) layers, 3.4 Å apart.", "This is the lowest state found from ten collinear starts. The list's distances and energies, per Pa, are from rougher runs with fewer k-points, on the structure relaxed from parallel spins. With the two compared states relaxed and with the full k-points, this state lies 55 meV per Pa below parallel spins. The list leaves out further states, from +0.2 up. In the list, the state at 0 is a metal.", "The ground state's band edges weren't searched for again with spin–orbit coupling, so its gap with that may be too wide."]}}